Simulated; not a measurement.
{"formula": "ZrVCo2", "space_group": "Pnma", "property": "electric field gradients and quadrupole couplings", "method": {"name": "r²SCAN", "program": "dft", "known_error": "In our tests on 74 crystals, none a known magnet or with a U, 83 quadrupole couplings lay typically 10% from the measured ones, but small ones can be far off, and in four salts with nearly degenerate d orbitals Fe's Mössbauer splittings were mostly 1.6 to 3 times too large."}, "notes": ["The gradients are for atoms at rest. Vzz is the tensor's principal value of largest size. A coupling is the size of eQVzz/h, for the isotope's tabulated quadrupole moment Q (Stone, IAEA, INDC(NDS)-0833, 2021). A site's number counts its element's sites in the structure's order.", "The gradients are those of the magnetic state, whose order, uneven filling of the orbitals or slight distortion can give a site a gradient or an asymmetry that the structure's symmetry forbids. Where it makes a site's atoms differ, the largest is given. An NQR line leaves out the hyperfine field of that order, which would split it.", "The remaining notes are on the crystal's structure and ground state.", "r²SCAN puts the magnetic metals Cr, Fe and Co too low in energy beside many of their compounds, so one that has been made can seem unstable, most of all where that element is among its competing phases."], "caution": "Some of these results are doubtful; see the notes after them.", "structure": {"cell": {"a": 5.96, "b": 4.154, "c": 8.993}, "sites": [["Zr", "4c", 0.2243, 0.25, 0.1679], ["V", "4c", 0.4449, 0.25, 0.8831], ["Co", "4c", 0.0466, 0.25, 0.8742], ["Co", "4c", 0.2295, 0.25, 0.4534]], "relaxed_in": "r²SCAN", "starting_structure": "a calculated one from the Alexandria database"}, "values": {"sites": {"Zr": {"Vzz_1e21_V_per_m2": 3.33, "asymmetry": 0.25, "isotope": "91Zr", "quadrupole_coupling_size_MHz": 14.2, "highest_NQR_line_MHz": 4.2}, "V": {"Vzz_1e21_V_per_m2": 1.1, "asymmetry": 0.77, "Vzz_axis": "at 82° to its shortest bond (to Co)", "isotope": "51V", "quadrupole_coupling_size_MHz": 1.38, "highest_NQR_line_MHz": 0.277}, "Co1": {"Vzz_1e21_V_per_m2": 3.29, "asymmetry": 0.63, "isotope": "59Co", "quadrupole_coupling_size_MHz": 33.4, "highest_NQR_line_MHz": 6.85}, "Co2": {"Vzz_1e21_V_per_m2": 3.55, "asymmetry": 0.46, "isotope": "59Co", "quadrupole_coupling_size_MHz": 36.1, "highest_NQR_line_MHz": 7.56}}}, "ground_state": {"method": "r²SCAN", "program": "dft", "energy_above_hull_meV_per_atom": 166, "magnetic_order": "antiferromagnetic", "kind_of_order_is_decided_in_this_method": false}, "notes_on_the_results": {"notes": ["By Löwdin's projections, V's d orbitals hold 3.98 electrons, and dxy + dx²−y² − (dxz + dyz)/2 − dz² is +0.01, with z along the axis of Vzz. These counts move charge from anions to cations, so they compare only between sites with like neighbours, and to about 0.03 electron. A positive imbalance makes Vzz more positive, but uneven p orbitals, which aren't counted, often outweigh it.", "At Zr, Co1 and Co2, a coarser mesh of k-points may change the gradient by up to a quarter, or by 0.04 × 10²¹ V/m² where it is small.", "The remaining notes are on the crystal's structure and ground state.", "The magnetic order is undecided, since the lowest states are too close to rank with confidence. Only some starts reach its moments, and DFT often gives such a metal moments that the real one lacks, so this one's may not be real."]}, "run_times": {"this_property": ["r²SCAN single point with electric field gradients, 2 runs (32 atoms, spin-polarised): 3.5 min (144 k-points) and 6.0 min (270 k-points) on 16 vCPUs (Intel Xeon).", "r²SCAN single point (32 atoms, 192 k-points, spin-polarised): 4.6 min on 16 vCPUs (Intel Xeon).", "Together these used 3.8 vCPU-hours."]}}